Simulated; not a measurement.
{"formula": "Sc2HfZn3", "space_group": "P4/mmm", "property": "plasma frequency and Fermi velocity", "method": {"name": "r²SCAN", "program": "The DFT code and BoltzTraP2 26.3.1", "known_error": "In our tests on 28 metals, its plasma frequencies missed the measured ones by 13% in the median and were mostly too high, most of all in the magnets Fe and FeSn, at 1.7 and 2.6 times the measured."}, "notes": ["BoltzTraP2 interpolated the bands from 192 irreducible k-points. The sums over the Fermi surface are at 300 K, without spin–orbit coupling. The plasma frequency is Drude's, unscreened. All electrons are taken to have one mean free path λ, which isn't calculated. Correlations that make electrons heavier are left out.", "These are the figures of the magnetic order that is given, and can change much with that order."], "caution": "The crystal's structure or ground state is in some doubt; see the notes after the results.", "values": {"plasma_frequency_eV": 3.46, "rms_fermi_velocity_1e5_m_per_s": 3.62, "resistivity_times_mean_free_path_1e-16_ohm_m2": 16.3, "lowest_plasma_frequency_eV": 2.93, "highest_plasma_frequency_eV": 3.7, "resistivity_times_mean_free_path_along_best_axis_1e-16_ohm_m2": 14.4, "resistivity_times_mean_free_path_along_worst_axis_1e-16_ohm_m2": 22.3, "spin_polarisation_of_current_percent": -22}, "structure": {"cell": {"a": 3.304, "c": 9.988}, "sites": [["Sc", "2g", 0, 0, 0.332], ["Hf", "1a", 0, 0, 0], ["Zn", "1d", 0.5, 0.5, 0.5], ["Zn", "2h", 0.5, 0.5, 0.1639]], "relaxed_in": "r²SCAN", "starting_structure": "a calculated one from the Alexandria database"}, "ground_state": {"method": "r²SCAN", "program": "dft", "energy_above_hull_meV_per_atom": 15, "magnetic_order": "ferromagnetic", "kind_of_order_is_decided_in_this_method": false}, "notes_on_the_results": {"notes": ["The plasma frequency is 3.70 eV in the ab plane and 2.93 along c, with a root mean square of 3.46.", "The resistivity times λ is 14.4 × 10⁻¹⁶ Ω m² in the ab plane and 22.3 along c, with a harmonic mean of 16.3.", "The mean plasma frequency is 2.17 eV for the majority spin and 2.70 eV for the minority spin, which add in squares. In these sums the two spins have 0.37 and 0.26 states per eV and atom, with root-mean-square velocities of 2.96 and 4.40 × 10⁵ m/s. With one relaxation time, the current's spin polarisation is 22%, in favour of the minority spin.", "The remaining notes are on the crystal's structure and ground state.", "The magnetic order is undecided, since the lowest states are too close to rank with confidence. DFT often gives a metal weak moments that the real one lacks, so this one's may not be real."]}, "run_times": {"this_property": ["r²SCAN single point with band energies, 3 runs (6 atoms, 864 k-points, spin-polarised): from 12 s (bands at 84 k-points) to 16 s (bands at 320 k-points) on 16 vCPUs (AMD EPYC), summing to 41 s.", "BoltzTraP2, band interpolation and Boltzmann transport, 2 runs (6 atoms): 6 s (11 bands, 84 irreducible k-points) and 6 s (10 bands, 192 irreducible k-points) on 4 vCPUs (AMD EPYC).", "Together these used 12 vCPU-minutes."]}}